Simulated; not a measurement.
{"formula": "Ba2Sr5B4S13", "space_group": "C2/c", "property": "orbital make-up of the electronic states", "method": {"name": "r²SCAN, with Löwdin's projections of the states", "program": "our DFT code", "known_error": "In our tests on 61 crystals, our DFT code and VASP agreed within 0.05 eV on a centre and 1 point on a share nine times in ten, but another choice of orbitals often changes a share by 10 to 60% of itself, and typically moves a centre by 0.1 eV, or by 0.3 for an early metal's d and 0.7 for a metal's p."}, "notes": ["Our DFT code projects the states on free atoms' orbitals, made orthogonal by Löwdin's method, and our own script averages over energy, so counts and shares are approximate.", "A shell's centre is the mean energy of the middle 80% of its filled states, over all its element's atoms, and its marks are the means around their 10% and 90% points. Its count includes its share of the bonds, so a formally empty shell has one too.", "Energies are from the valence-band top, and states are counted down to −17 eV. A shell may have gaps between its marks, so its centre is a mean and needn't be a level. Weight in a distant band can pull a mark far out, and the centre too.", "The shares of the highest filled and the lowest empty state are means over any states that are degenerate with them. Those within 0.3 eV can differ, since a flatter band nearby can outweigh that state.", "The rest of the states lies in shells that aren't named, such as most elements' outer s, or in no orbital, as between the atoms. Most metals' empty p shells aren't projected on, so their neighbours' counts and shares take in part of that weight.", "The empty d shells of Ba and Sr are projected on for the shares, and not for the counts.", "The d shells of Ba and Sr are wide enough to take in part of the neighbours' states, so their weight in the filled states can be too high.", "These states are calculated without spin–orbit coupling, which would split Ba 5p.", "The remaining notes are on the crystal's structure and ground state.", "The gap in r²SCAN is typically 20 to 30% too narrow, by our tests."], "structure": {"cell": {"a": 9.906, "b": 23.454, "c": 9.888, "beta": 90.11}, "sites": [["Ba", "4e", 0, 0.0089, 0.25], ["Ba", "4e", 0, 0.3297, 0.25], ["Sr", "4e", 0, 0.5018, 0.25], ["Sr", "8f", 0.1071, 0.1715, 0.9754], ["Sr", "8f", 0.2259, 0.3273, 0.6432], ["B", "8f", 0.0981, 0.3831, 0.9275], ["B", "8f", 0.1785, 0.1151, 0.6508], ["S", "4e", 0, 0.1997, 0.25], ["S", "8f", 0.0494, 0.4186, 0.5058], ["S", "8f", 0.0947, 0.0777, 0.5141], ["S", "8f", 0.1023, 0.3044, 0.9321], ["S", "8f", 0.1811, 0.194, 0.6486], ["S", "8f", 0.2333, 0.4213, 0.8442], ["S", "8f", 0.2471, 0.0799, 0.7983]], "relaxed_in": "r²SCAN", "starting_structure": "a calculated one from the Materials Project"}, "values": {"filled_shells": {"Ba 5p": {"electrons_per_atom": 6.0, "centre_eV": -11.92, "lower_mark_eV": -12.6, "upper_mark_eV": -11.2}, "B 2p": {"electrons_per_atom": 2.4, "centre_eV": null, "lower_mark_eV": null, "upper_mark_eV": -2.5}, "S 3p": {"electrons_per_atom": 4.9, "centre_eV": -1.85, "lower_mark_eV": -4.6, "upper_mark_eV": -0.4}}, "shares_within_0.3_eV_of_the_valence_band_top_percent": {"S 3p": 90, "Sr 4d": 5, "Ba 5d": 3, "the rest": 2}, "shares_within_0.3_eV_of_the_conduction_band_bottom_percent": {"B 2p": 40, "S 3p": 25, "Sr 4d": 16, "Ba 5d": 6, "the rest": 13}, "shares_of_the_highest_filled_state_percent": {"S 3p": 90, "Ba 5d": 5, "Sr 4d": 2, "the rest": 3}, "shares_of_the_lowest_empty_state_percent": {"B 2p": 39, "S 3p": 23, "Sr 4d": 16, "Ba 5d": 10, "the rest": 12}}, "ground_state": {"method": "r²SCAN", "program": "our DFT code", "energy_above_hull_meV_per_atom": 0, "magnetic_order": "none"}, "notes_on_the_results": {"notes": ["Part of B 2p lies far down, among the s bands, which pull its lower mark down to −12.3 eV, and can pull its centre too, which comes out at −6.30 eV, so neither is given as a value.", "The highest energy at which Ba 5p holds most of the states is −11.34 eV, with no empty range between that and the next filled states."]}, "run_times": {"this_property": ["Our DFT code, r²SCAN single point with density of states, 2 runs (48 atoms, 3×3×3 k-mesh, 6×6×6 k-mesh for the density of states): 4.0 min each on 16 vCPUs (AMD EPYC).", "Of these, the runs added for the analysis of the shells (methods run: r²SCAN) used 63 vCPU-minutes.", "Of these, the runs added for the analysis of the band edges (methods run: r²SCAN) used 64 vCPU-minutes.", "A calculation may also rest on runs that weren't added for it."]}}